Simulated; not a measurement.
{"formula": "LiNp2Cl11", "space_group": "Ibam", "property": "electric field gradients and quadrupole couplings", "method": {"name": "r²SCAN+rVV10", "program": "dft", "known_error": "In our tests on 74 crystals, none a known magnet or with a U, 83 quadrupole couplings lay typically 10% from the measured ones, but small ones can be far off, and in four salts with nearly degenerate d orbitals Fe's Mössbauer splittings were mostly 1.6 to 3 times too large."}, "notes": ["The gradients are for atoms at rest. Vzz is the tensor's principal value of largest size. A coupling is the size of eQVzz/h, for the isotope's tabulated quadrupole moment Q (Stone, IAEA, INDC(NDS)-0833, 2021). A site's number counts its element's sites in the structure's order.", "Spin–orbit coupling is left out, which can move the gradients at and beside Np. In our tests it moved some heavy elements' by next to nothing, and Bi's in Bi₂Se₃ by over half.", "The gradients are those of the magnetic state, whose order, uneven filling of the orbitals or slight distortion can give a site a gradient or an asymmetry that the structure's symmetry forbids. Where it makes a site's atoms differ, the largest is given. An NQR line leaves out the hyperfine field of that order, which would split it.", "The remaining notes are on the crystal's structure and ground state.", "A partly filled 5f shell has several states in r²SCAN, and a calculation can end in one that is up to 0.1 eV per atom above the lowest, with another gap and another ranking of the magnetic orders.", "The ground state's moments on neptunium are the spins alone, without the orbital moments that spin–orbit coupling brings. The real moments on neptunium, and their order, may be quite different, or they may vanish.", "r²SCAN puts the filled 5f levels of neptunium too high and the empty ones too low, so the real gap may be much wider than r²SCAN's, as it was by 1.5 to 2 eV in our tests of three dioxides.", "With spin–orbit coupling a gap in r²SCAN+rVV10 is usually too narrow, so it needn't be nearer the real one than the gap without.", "r²SCAN+rVV10 can choose the wrong magnetic order, or give one to a crystal that really has none."], "values": {"sites": {"Li": {"Vzz_1e21_V_per_m2": 0.166, "asymmetry": 0.28, "isotope": "7Li", "quadrupole_coupling_size_MHz": 0.16, "highest_NQR_line_MHz": 0.081}, "Np": {"Vzz_1e21_V_per_m2": null}, "Cl1": {"Vzz_1e21_V_per_m2": 11.0, "asymmetry": 0.2, "Vzz_axis": "towards a neighbouring Np", "isotope": "35Cl", "quadrupole_coupling_size_MHz": 21.8, "highest_NQR_line_MHz": 11.0}, "Cl2": {"Vzz_1e21_V_per_m2": 4.26, "asymmetry": 0.38, "Vzz_axis": "towards a neighbouring Np", "isotope": "35Cl", "quadrupole_coupling_size_MHz": 8.42, "highest_NQR_line_MHz": 4.31}, "Cl3": {"Vzz_1e21_V_per_m2": 5.97, "asymmetry": 0.28, "Vzz_axis": "towards a neighbouring Np", "isotope": "35Cl", "quadrupole_coupling_size_MHz": 11.8, "highest_NQR_line_MHz": 5.97}, "Cl4": {"Vzz_1e21_V_per_m2": 7.12, "asymmetry": 0.53, "Vzz_axis": "towards a neighbouring Np", "isotope": "35Cl", "quadrupole_coupling_size_MHz": 14.1, "highest_NQR_line_MHz": 7.35}}}, "structure": {"cell": {"a": 10.441, "b": 13.564, "c": 12.993}, "sites": [["Li", "4a", 0, 0, 0.25], ["Np", "8j", 0.2355, 0.4205, 0], ["Cl", "4d", 0.5, 0, 0], ["Cl", "8j", 0.0597, 0.8311, 0], ["Cl", "16k", 0.1551, 0.3142, 0.1398], ["Cl", "16k", 0.1801, 0.043, 0.1312]], "relaxed_in": "r²SCAN+rVV10", "starting_structure": "a calculated one from the Alexandria database"}, "ground_state": {"method": "r²SCAN+rVV10", "program": "dft", "energy_above_hull_meV_per_atom": 100, "magnetic_order": "antiferromagnetic"}, "notes_on_the_results": {"notes": ["In 10²¹ V/m², Vzz comes out as +11.5 (asymmetry 0.77) at Np. That isn't given as a value, since the f shell may be partly filled, and this calculation can't be relied on for which of its orbitals are filled.", "By Löwdin's projections, Cl1's p orbital along the axis of Vzz holds 1.63 electrons, and the two across it 1.84 each on average; Cl3's p orbital along the axis of Vzz holds 1.65 electrons, and the two across it 1.78 each on average; Cl4's p orbital along the axis of Vzz holds 1.68 electrons, and the two across it 1.83 each on average. These counts move charge from anions to cations, so they compare only between sites with like neighbours, and to about 0.03 electron. In our tests such counts followed large changes of a gradient, but not always those of about 10%."]}, "run_times": {"this_property": ["r²SCAN+rVV10 single point with electric field gradients (28 atoms, 45 k-points, spin-polarised): 2.5 min on 16 vCPUs (Intel Xeon).", "r²SCAN+rVV10 single point (28 atoms, 45 k-points, spin-polarised): 3.2 min on 16 vCPUs (Intel Xeon).", "Together these used 92 vCPU-minutes."]}}